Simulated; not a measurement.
{"film": "organosilicate glass (SiCOH) with one methyl group to each Si", "gas": "NO", "method": "Plane-wave PAW DFT in VASP 6.6.1, at Γ, in fixed periodic cells with one neutral molecule or atom of the gas. The learned potential PET-MAD-S 1.6, with D3, proposed the sites and paths, and chose the optimiser's steps. It knows no spin, so it was shown N₂ in place of NO. The search can therefore miss places where NO takes an electron from the film or reacts with it. Any structure here was then relaxed on r²SCAN+rVV10's own forces, with a cutoff of 400 eV and VASP's standard PAW datasets for most non-metals. Those settings also gave the vibrations, and leave multiple bonds such as N₂'s about 1% too long. Energies are single points at those structures, with more accurate datasets and a cutoff of 600 eV, in r²SCAN+rVV10, rev-vdW-DF2, PBE0-D3(BJ) and r²SCAN. The last lacks long-range dispersion, and any of them may prefer another site or path than the first's. NO is held in its doublet, and DFT tried it both ways round at each proposed place. Energies have no zero-point or thermal term, unless they say so.", "cells": "The film is modelled by 5 periodic cells, with no surface, which were chosen from 12 for a low energy and a wide gap. Each was built from chosen groups, with no dangling bond, by Wooten, Winer and Weaire's bond switching on our own rough springs, at a chosen 1.3 g/cm³, so its chemistry is assumed, and a deposited film has more defects. The learned potential PET-MAD-S 1.6 then relaxed each, with or without a brief anneal, and kept whichever of 70 or more local disturbances lowered it, and r²SCAN+rVV10 relaxed it to zero stress. This case tried 5 of them, with their atoms relaxed again in VASP.", "check_against_measurements": "This case has no verdict of its own. r²SCAN+rVV10's medians, with zero-point energy, were compared with measurements by marks that were set beforehand. Plain, melt-quenched amorphous SiO₂ passes, against silica glass. For He, Ne, H₂, O₂, Ar and N₂ the barriers to diffusion are off by 0.11 eV (14%) on average, and the permeabilities, at 200 to 1,000 °C, by a factor of 5. With Kr too, the permeabilities' activation energies are off by 0.16 eV (19%). Ar's barriers are too high, and O₂'s and N₂'s too low. SiO₂ of ordinary density that was built by bond switching is too open: its permeabilities are about 30 times too high, and their activation energies just miss their mark of 25%. A looser set of four barriers to diffusion, whose real films may differ from these cells, is off by 44%, and misses its mark of 35%. He's in amorphous ZrSiO₄ is within 1%, and water's is too low by under 10% in SiO₂ and by about a quarter in porous SiCOH, but H₂'s in hydrogenated carbon is six times too high. Against membranes that probably have pores or defects, with no mark, the activation energies of He and H₂ in SiC:H are six to eight times too high, and in the most methylated SiCOH, He's is about 20% too high and CO₂'s a third of the measured one. So a deposited film may pass a gas far more easily than these cells do.", "known_errors": "These are of the barrier to permeation in r²SCAN+rVV10, with percentages of the values' mean size. A case's cells scatter by 0.42 eV (37%) on average, as a standard deviation, so a median of five is itself rough. In cells of 22 films, nearly all of light elements, eight k-points or single points in a second code (our DFT code) each moved it by under 0.01 eV (under 1%) on average. Relaxing at the final settings moved it by 0.02 eV (1%), mostly through one cell that fell by a fifth. In the learned potential, eight copies of the cell with one molecule lowered it by 0.04 eV (3%) on average, and by up to 0.12 eV, in the 20 that converged. A harder search from another seed gave the same value, to 0.03 eV, in 24 of 28 cells, a lower one in two, a higher one in one, and no path in one. ", "film_alone": {"atoms_in_a_cell": {"Si": 22, "C": 22, "O": 33, "H": 66}, "density_g_per_cm3": 1.49, "median_gap_at_Γ_eV": {"r²SCAN+rVV10": 5.89, "rev-vdW-DF2": 5.12, "PBE0-D3(BJ)": 7.6, "r²SCAN": 6.04}}, "definitions": "A cell's path is the lowest that was found on which the gas can go on without end, in any one direction, through the periodic film. A window is a narrow place between two voids, and a top is a maximum of the energy along a path. The barrier to permeation is the highest top's energy minus the free gas's, and is negative where the whole path lies below that. The barrier to diffusion is that top's energy minus the cell's lowest site's, for a gas that has come to equilibrium among the sites. The gas has to stay whole, with no new covalent bond, though it may bind to a metal's ion, and H₂O, NH₃, HF and H₂ to any cation. Nothing here includes pinholes, cracks, grain boundaries, pores wider than a cell or transport after a reaction, any of which can carry far more in a real film. The potential searched the windows, dropping any hop in which the gas reacts, and it alone shows that a path joins up. DFT converged those of its tops that could be the highest, and their rivals, and then relaxed to both sides of the highest. A ring is a loop of the film's bonds at that top. The gas is followed in straight lines from the top to the minima on both sides, and may cross the smallest ring well before or after the top, which counts only if that ring is still whole. A larger ring is also named if one was found around the gas at the top. A top's lowest vibration is taken for the one along the path, and is left out. The gas's vibrations are harmonic, with the film held. One whose force constant is negative or under 0.05 eV/Å² is listed as soft, and is raised to that wherever it's used. The film's strain energy is that of its atoms as they stand, with the gas taken away, minus the relaxed film's. Two of the film's atoms count as bonded up to 0.33 Å beyond their covalent radii's sum, but not a metal to a metal, Si or Ge, nor two cations that only share an edge. A bond is listed as broken or made only if their distance also changes by more than 0.5 Å.", "cells_with_a_value": 5, "doubts": ["Some of these results are doubtful; see the notes after them."], "median_barrier_to_permeation_eV": {"r²SCAN+rVV10": 0.08, "rev-vdW-DF2": 0.13, "PBE0-D3(BJ)": 0.19, "r²SCAN": 0.29}, "methods_with_dispersion_agree_on_that": {"on_the_sign": true, "spread_eV": 0.11, "as_a_percent_of_r²SCAN+rVV10's": 138}, "median_barrier_to_diffusion_eV": {"r²SCAN+rVV10": 0.36, "rev-vdW-DF2": 0.39, "PBE0-D3(BJ)": 0.39, "r²SCAN": 0.37}, "r²SCAN+rVV10's_medians_with_the_gas's_zero-point_energy_eV": {"permeation": 0.11, "diffusion": 0.37}, "rough_permeability": {"about": "By transition-state theory at each cell's highest top alone: (kT/h) × (q_top/q_gas) × exp(−E/kT) × L²/(3V) ÷ RT. E is the barrier to permeation with no zero-point energy, L the path's repeat and V the cell's volume. q_top is the partition function of the gas's vibrations there, less the lowest, and q_gas the free ideal gas's in a unit volume, both from the bottoms of their wells. Every method takes r²SCAN+rVV10's vibrations. For a dilute gas, the flux through a film is this times the difference in pressure, divided by the thickness. It leaves out other paths and tops, tunnelling, the film's own motion and any change in the film on heating. It's therefore uncertain by a power of ten at best, and by many where the barrier is high, the film is cold or the cells differ.", "median_log10_of_mol_per_m_s_Pa": {"25 °C": {"r²SCAN+rVV10": -16.9, "rev-vdW-DF2": -17.9, "PBE0-D3(BJ)": -18.7, "r²SCAN": -20.5}, "200 °C": {"r²SCAN+rVV10": -16.1, "rev-vdW-DF2": -16.8, "PBE0-D3(BJ)": -17.2, "r²SCAN": -18.4}, "400 °C": {"r²SCAN+rVV10": -15.6, "rev-vdW-DF2": -16.1, "PBE0-D3(BJ)": -16.4, "r²SCAN": -17.2}}, "r²SCAN+rVV10's_in_each_cell": {"25 °C": [-16.9, -20.5, -16.4, -15.1, -17.4], "200 °C": [-16.1, -18.4, -15.9, -14.9, -16.4], "400 °C": [-15.6, -17.3, -15.5, -14.7, -15.9]}}, "by_cell": {"cell 1": {"search": "The potential tried 72 windows and relaxed 75 hops among 79 sites, in 48,082 force calls. The path repeats after 12.0 Å. DFT was run at 2 of its 7 tops, and at 11 of rival paths.", "highest_top": {"energy_above_the_free_gas_eV": {"r²SCAN+rVV10": 0.08, "rev-vdW-DF2": 0.16, "PBE0-D3(BJ)": 0.19, "r²SCAN": 0.29}, "r²SCAN+rVV10": {"it_is": "a structure that was relaxed across the path, where the energy was still rising", "zero-point_energy_above_the_free_gas's_eV": 0.03, "gas's_wavenumbers_per_cm": [90, 110, 130, 190, 1970], "gas's_bonds_Å": [1.166], "nearest_contacts_Å": "O···H 2.39, N···H 2.42, N···H 2.52, O···H 2.54, N···H 2.61, O···H 2.62", "gas's_Bader_charge": -0.03, "gas's_share_of_its_free_spin": 0.97, "from_its_centre_to_the_untouched_film's_nearest_atom_Å": 2.22, "film's_largest_move_Å": "H 1.16", "film's_strain_energy_eV": 0.21, "film's_bonds_changed": "none", "gas's_atoms_from_its_centre_Å": "N 0.21 -0.58 0.10; O -0.18 0.50 -0.09", "film's_atoms_within_4_Å_of_that_centre": "H -0.44 0.40 2.43; H -1.47 -1.84 -1.09; H 1.48 0.53 -2.11; H 0.65 -1.01 -2.35; H 0.47 2.61 0.83; H 0.73 -0.90 2.64; H -2.47 -1.60 0.34; H -2.78 -0.66 -1.14; C -2.49 -1.64 -0.75; C 1.32 -0.28 -2.82; O 2.96 0.86 0.53; C 0.04 -0.25 3.17; H -1.70 2.83 0.11; C 1.39 3.15 1.09; H -3.05 1.85 0.73; Si 2.86 2.45 0.24; H 2.28 -0.78 -2.95; H -1.97 2.69 1.86; C -2.47 2.77 0.89; H 0.61 0.38 3.85"}}, "barrier_to_diffusion_eV": {"r²SCAN+rVV10": 0.36, "rev-vdW-DF2": 0.41, "PBE0-D3(BJ)": 0.39, "r²SCAN": 0.37}, "the_step_across_that_top_in_r²SCAN+rVV10": {"gas's_move_Å": 0.2, "film's_largest_move_Å": 0.1, "top_above_the_minima_on_its_two_sides,_at_the_relaxations'_settings_eV": [0.34, 0.37]}}, "cell 2": {"search": "The potential tried 72 windows and relaxed 36 hops among 105 sites, in 37,658 force calls. The path repeats after 11.8 Å. DFT was run at 3 of its 6 tops, and at 1 of rival paths.", "highest_top": {"energy_above_the_free_gas_eV": {"r²SCAN+rVV10": 0.27, "rev-vdW-DF2": 0.41, "PBE0-D3(BJ)": 0.41, "r²SCAN": 0.52}, "r²SCAN+rVV10": {"it_is": "the highest of a few structures that were relaxed across the path, as no saddle converged near the proposed one", "zero-point_energy_above_the_free_gas's_eV": 0.04, "gas's_wavenumbers_per_cm": [100, 120, 170, 220, 1970], "gas's_bonds_Å": [1.166], "nearest_contacts_Å": "N···H 2.27, N···H 2.33, N···H 2.38, O···H 2.44, N···H 2.46, O···H 2.54", "gas's_Bader_charge": -0.05, "gas's_share_of_its_free_spin": 0.97, "from_its_centre_to_the_untouched_film's_nearest_atom_Å": 1.57, "film's_largest_move_Å": "H 1.66", "film's_strain_energy_eV": 0.31, "film's_bonds_changed": "none", "gas's_atoms_from_its_centre_Å": "N -0.54 -0.10 -0.30; O 0.47 0.09 0.26", "film's_atoms_within_4_Å_of_that_centre": "H 0.59 -0.76 -2.22; H -1.07 -2.29 -0.05; H -1.70 1.97 -0.38; H 1.74 0.55 -1.92; H -1.25 -0.25 2.33; H 1.03 -2.34 0.78; H -2.28 1.04 1.03; C -2.05 2.04 0.66; H 2.46 0.05 1.68; H 0.13 -1.29 2.71; C 1.46 -0.23 -2.63; O 0.57 2.32 1.89; C -0.74 -0.77 3.14; H 1.34 -2.96 -0.85; C 1.75 -2.87 0.16; H 2.66 -2.27 0.11; Si -0.89 3.01 1.69; H 0.59 3.11 -1.65; C -1.80 -3.10 -0.03; H 2.28 -0.95 -2.68; H -3.30 0.79 -1.57; C 2.55 0.38 2.72; H 3.66 0.76 0.11; H -0.37 -0.02 3.84; H 1.84 3.45 -0.43; Si 1.68 1.97 3.03; H 2.14 -0.42 3.35"}}, "barrier_to_diffusion_eV": {"r²SCAN+rVV10": 0.51, "rev-vdW-DF2": 0.63, "PBE0-D3(BJ)": 0.58, "r²SCAN": 0.55}}, "cell 3": {"search": "The potential tried 74 windows and relaxed 89 hops among 113 sites, in 52,763 force calls. The path repeats after 11.9 Å. DFT was run at 6 of its 10 tops, and at 10 of rival paths.", "highest_top": {"energy_above_the_free_gas_eV": {"r²SCAN+rVV10": 0.04, "rev-vdW-DF2": 0.13, "PBE0-D3(BJ)": 0.12, "r²SCAN": 0.24}, "r²SCAN+rVV10": {"it_is": "the highest of a few structures that were relaxed across the path, as no saddle converged near the proposed one", "zero-point_energy_above_the_free_gas's_eV": 0.03, "gas's_wavenumbers_per_cm": [100, 130, 140, 180, 1990], "gas's_bonds_Å": [1.164], "nearest_contacts_Å": "O···H 2.50, N···H 2.53, O···H 2.54, N···H 2.56, N···H 2.59, N···H 2.68", "gas's_Bader_charge": -0.03, "gas's_share_of_its_free_spin": 0.97, "from_its_centre_to_the_untouched_film's_nearest_atom_Å": 1.68, "film's_largest_move_Å": "H 1.23", "film's_strain_energy_eV": 0.19, "film's_bonds_changed": "none", "gas's_atoms_from_its_centre_Å": "N -0.58 0.04 -0.23; O 0.50 -0.04 0.20", "film's_atoms_within_4_Å_of_that_centre": "H -0.77 1.76 1.69; H 0.45 -2.09 -1.66; H 1.27 -2.39 -0.12; H -0.58 2.31 -1.36; H 0.98 1.86 1.81; H 0.50 1.34 -2.40; H -1.42 -2.51 -0.05; H -2.12 -1.55 1.28; H -1.70 -0.91 -2.32; C 0.06 1.88 2.39; C 1.32 -2.55 -1.20; O 0.21 -0.92 3.00; C 0.03 2.32 -2.27; O 3.02 -0.29 -1.38; C -2.13 -2.53 0.79; H 2.57 2.41 -0.13; Si 0.07 0.56 3.67; H 0.84 3.05 -2.12; Si 2.91 -1.86 -1.85; C -1.80 -1.06 -3.40"}}, "barrier_to_diffusion_eV": {"r²SCAN+rVV10": 0.35, "rev-vdW-DF2": 0.39, "PBE0-D3(BJ)": 0.34, "r²SCAN": 0.34}}, "cell 4": {"search": "The potential tried 73 windows and relaxed 47 hops among 97 sites, in 28,105 force calls. The path repeats after 12.4 Å. DFT was run at 2 of its 4 tops, and at 4 of rival paths.", "highest_top": {"energy_above_the_free_gas_eV": {"r²SCAN+rVV10": -0.02, "rev-vdW-DF2": 0.06, "PBE0-D3(BJ)": 0.04, "r²SCAN": 0.17}, "r²SCAN+rVV10": {"it_is": "the highest of a few structures that were relaxed across the path, as no saddle converged near the proposed one", "zero-point_energy_above_the_free_gas's_eV": 0.03, "gas's_wavenumbers_per_cm": [70, 110, 140, 160, 1990], "gas's_bonds_Å": [1.165], "nearest_contacts_Å": "O···H 2.50, N···H 2.50, N···H 2.54, O···H 2.65, N···H 2.85, N···H 2.88", "gas's_Bader_charge": -0.01, "gas's_share_of_its_free_spin": 0.97, "from_its_centre_to_the_untouched_film's_nearest_atom_Å": 1.91, "film's_largest_move_Å": "H 1.18", "film's_strain_energy_eV": 0.14, "film's_bonds_changed": "none", "gas's_atoms_from_its_centre_Å": "N 0.54 -0.06 -0.30; O -0.47 0.05 0.27", "film's_atoms_within_4_Å_of_that_centre": "H 0.44 2.43 -0.57; H 1.04 -1.95 1.30; H -1.24 -2.31 0.01; H -1.33 2.44 -0.48; H -0.17 -2.64 -1.37; H 0.62 -1.04 2.78; H 0.52 1.50 2.65; H -0.34 -1.18 -2.87; C -0.46 2.99 -0.85; C 1.31 -1.77 2.35; C -1.04 -3.00 -0.82; H 1.17 -0.27 -3.07; H 3.04 0.77 1.08; C 0.30 -0.68 -3.60; H -1.72 -0.48 3.28; H -1.91 -2.97 -1.48; H 2.02 -2.66 -1.91; C 0.66 2.53 2.99; H -0.01 3.17 2.40; H -0.43 3.96 -0.35; H -1.91 1.29 3.27"}}, "barrier_to_diffusion_eV": {"r²SCAN+rVV10": 0.25, "rev-vdW-DF2": 0.29, "PBE0-D3(BJ)": 0.25, "r²SCAN": 0.26}, "the_step_across_that_top_in_r²SCAN+rVV10": {"gas's_move_Å": 4.9, "film's_largest_move_Å": 0.7, "smallest_ring_found_that_the_gas_passes_through": "our search found none, but can miss a large one", "top_above_the_minima_on_its_two_sides,_at_the_relaxations'_settings_eV": [0.21, 0.13]}}, "cell 5": {"search": "The potential tried 71 windows and relaxed 46 hops among 121 sites, in 37,281 force calls. The path repeats after 11.8 Å. DFT was run at 6 of its 11 tops, and at 1 of rival paths.", "highest_top": {"energy_above_the_free_gas_eV": {"r²SCAN+rVV10": 0.11, "rev-vdW-DF2": 0.13, "PBE0-D3(BJ)": 0.19, "r²SCAN": 0.31}, "r²SCAN+rVV10": {"it_is": "the highest of a few structures that were relaxed across the path, as no saddle converged near the proposed one", "zero-point_energy_above_the_free_gas's_eV": 0.03, "gas's_wavenumbers_per_cm": [80, 110, 150, 190, 1970], "gas's_bonds_Å": [1.166], "nearest_contacts_Å": "O···H 2.47, O···H 2.48, N···H 2.52, O···H 2.53, O···H 2.64, N···H 2.65", "gas's_Bader_charge": -0.03, "gas's_share_of_its_free_spin": 0.97, "from_its_centre_to_the_untouched_film's_nearest_atom_Å": 1.61, "film's_largest_move_Å": "H 1.40", "film's_strain_energy_eV": 0.27, "film's_bonds_changed": "none", "gas's_atoms_from_its_centre_Å": "N 0.43 0.00 0.45; O -0.38 0.00 -0.39", "film's_atoms_within_4_Å_of_that_centre": "H 1.63 -0.75 -1.65; H -1.22 1.79 1.49; H -2.45 0.92 0.58; H -0.14 2.38 -1.22; H 0.67 -2.22 -1.44; H -1.62 -2.30 -0.76; C 1.37 -1.70 -2.10; O -0.70 -2.02 2.21; H 1.33 0.20 2.79; C -2.28 1.77 1.25; O 2.81 1.66 -0.40; C 0.61 3.17 -1.33; C -1.66 -3.23 -0.18; H -0.14 0.69 3.64; C 0.70 -0.01 3.66; Si 2.26 2.44 -1.71; H -2.53 2.68 0.70; H 0.63 3.74 -0.40; Si -1.91 -2.92 1.62; H -0.72 -3.77 -0.35; H 2.30 -2.29 -2.14; O 2.10 1.44 -2.98; H 3.50 -0.28 1.90"}}, "barrier_to_diffusion_eV": {"r²SCAN+rVV10": 0.39, "rev-vdW-DF2": 0.33, "PBE0-D3(BJ)": 0.41, "r²SCAN": 0.39}}}, "notes_on_the_results": {"doubts": ["Across cell 1's highest top the gas's centre moves only 0.2 Å, so there it only turns or shifts, and a lower path may avoid that.", "At cell 1's highest top, no saddle was accepted, and the energy was still rising along the proposed direction, so that value could be too low or too high.", "The search in cell 1 stopped at its limit, so a lower path is more likely to have been missed there.", "The relaxations from the two sides of cell 2's highest top ended in about the same place, so DFT hasn't shown what it joins.", "The relaxations from the two sides of cell 3's highest top ended in about the same place, so DFT hasn't shown what it joins.", "In cell 3, r²SCAN+rVV10 confirmed no saddle at 1 of the path's tops, and slid well aside and below the proposal there, so the value may be too low.", "The search in cell 3 stopped at its limit, so a lower path is more likely to have been missed there.", "The relaxations from the two sides of cell 5's highest top ended in about the same place, so DFT hasn't shown what it joins.", "The search in cell 5 stopped at its limit, so a lower path is more likely to have been missed there."]}, "run_times": ["r²SCAN+rVV10 relaxation and vibrations of the free gas, in VASP (2 atoms): 623 s on 16 vCPUs (Intel Xeon).", "single points in r²SCAN+rVV10, then rev-vdW-DF2, then r²SCAN, then PBE0-D3(BJ), in VASP, 16 runs (2 to 145 atoms): 379 to 3,233 s each on 16 vCPUs (AMD EPYC, Intel Xeon).", "r²SCAN+rVV10 relaxation of the film alone, in VASP, 12 runs (143 atoms): 229 to 714 s each on 16 vCPUs (AMD EPYC, Intel Xeon).", "the search for sites and paths with the learned potential PET-MAD-S 1.6, 5 runs (145 atoms): 4,996 to 11,020 s each on 16 vCPUs (AMD EPYC).", "r²SCAN+rVV10 relaxation of the gas at a site, in VASP, 40 runs (145 atoms): 448 to 4,324 s each on 16 vCPUs (AMD EPYC, Intel Xeon).", "r²SCAN+rVV10 search for the saddle at a top, in VASP, 92 runs (145 atoms): 784 to 9,835 s each on 16 vCPUs (AMD EPYC, Intel Xeon).", "r²SCAN+rVV10 relaxations from both sides of the highest top, in VASP, 5 runs (145 atoms): 2,413 to 5,764 s each on 16 vCPUs (AMD EPYC, Intel Xeon).", "single points in r²SCAN+rVV10, in VASP, 10 runs (143 atoms): 241 to 486 s each on 16 vCPUs (AMD EPYC, Intel Xeon).", "r²SCAN+rVV10 vibrations of the gas in the held film, in VASP, 10 runs (145 atoms): 1,547 to 4,163 s each on 16 vCPUs (AMD EPYC, Intel Xeon)."]}